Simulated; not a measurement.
{"material": "amorphous SiO₂/largely crystalline HfO₂ with an oxide layer of B, at 3.6×10¹⁴ cations/cm²", "family": "thinner and thicker dipole layers between amorphous silica and largely crystalline hafnia", "design": {"dopant": "B", "codopant": null, "share": 50, "cations": 4}, "added_cations_1e14_per_cm2": {"B": 3.63}, "method": "Learned potentials made this structure. NEP89 quenched the two films, and PET-MAD relaxed them, and then, with every mass set to 25 u, melted the middle of the stack at 5000 K, held it at 3200 K for 4.5 ps, cooled it to 1400 K in 9 ps and then to 100 K, and relaxed it. r²SCAN at 500 eV (PAW, Γ point, dipole correction) then relaxed it for up to 12 steps, towards 0.12 eV/Å. Atoms tagged 0 stayed where the potentials put them, and those tagged 2 moved as one body. The undoped stacks' and crystalline oxides' values were calculated beforehand in the DFT code, with the same PAW files. A threshold shift is the vacuum step of a blank, which is the same stack with a layer of HfO₂, less this stack's. The blank's layer has as many cations as this one. What HSE06 adds to the blank is taken from a blank with eight. No cell was tested for whether bonds still join the silica to the hafnia.", "check_against_measurements": "At this dose the method failed its check. With La, Al and Y, mean shifts from the blank were 0.165 V off, where predicting no shift gives 0.166, though the three came out in the measured order. From the stack with no layer, which wasn't the check's zero, they were 0.05 V off. The measured values were interpolated or scaled from other doses, and the other elements and quantities are unchecked at this one. No measured shift was compared for B.", "limits": "There is no silicon channel, gate metal or fixed charge, and the layer was put at the interface by hand. The potentials have no explicit long-range electrostatics. PET-MAD's energies favour large dipoles more than r²SCAN's do, so it probably exaggerates differences between layers. The slab's free faces can set its gap. The melt's height is fixed by an assumed volume for each oxide, which the added thickness mostly repeats.", "note": "This is one small glass. Its step scatters from glass to glass by 0.6 to 1.2 V, depending on the layer, so only the mean of many is a prediction. A state's shares are as the DFT code divides it among the atoms, and another division would give other shares.", "zero_of_the_shifts": "The blank only adds HfO₂ to HfO₂, which should shift nothing, yet its vacuum step lies 0.21 ± 0.05 V from that of the stack with no layer, for an unknown cause. So the zero of these shifts is unsure by about that much, and those from the blank were mostly more negative than the measured ones. This layer's mean shift is negative from the blank and positive from the stack with no layer, so the calculation doesn't show which way it moves a threshold.", "threshold_shift_of_all_cells_V": {"mean": -0.098, "standard_error": 0.08, "cells": 127, "mean_from_the_stack_with_no_layer": 0.111}, "r2SCAN": {"vacuum_step_hafnia_less_silica_eV": -0.888, "slab_gap_eV": 4.481, "highest_filled_state_shares": {"O": 0.95, "Si": 0.0, "Hf": 0.03, "B": 0.01}, "lowest_empty_state_shares": {"O": 0.39, "Si": 0.0, "Hf": 0.6, "B": 0.0}, "threshold_shift_V": -0.361, "largest_force_left_eV_per_angstrom": 0.075, "dopants": {"B": {"effective_coordination_number": 3.21, "oxygen_bond_angstrom": 1.401, "share_of_its_oxygens_on_Si": 0.0, "share_of_its_oxygens_on_Hf": 0.7}}, "Si_O_Si_bridges": 46, "oxygens_on_one_Si": 4, "O_O_bonds": 0}, "structure_from_the_learned_potentials": {"cell_angstrom": [10.5, 10.5, 28.0], "elements": "O O O O O O O O O O Si O O Si O Si O Si Si Si O O Si O Si Si O O O O O O O O O Si Si Si Si O O O O Si Si Si Si O O O O O O Si O Si Si Si O Si Si O O O Si O O O O O O O Hf O O Hf O O O Hf Hf O Hf O Hf Hf Hf Hf O Hf O O Hf O O O Hf Hf Hf O O O O O O O O O O O O Hf Hf O Hf Hf O O O Hf O O Hf O O O O O Hf O O O O O O Hf O O Hf O O O O Hf B B O O B O O O B O", "tags": "0000001010011001100101110011100000010111111100110101001010111010101111111112112222111122112121221122222111122212112212111111212121221221221122221111111111", "positions_angstrom": [[5.554, 1.892, 6.46], [6.562, 4.452, 5.952], [10.26, 9.547, 7.898], [0.335, 1.472, 9.016], [4.855, 10.169, 7.825], [3.696, 0.195, 5.484], [9.575, 4.837, 11.955], [0.95, 10.071, 5.571], [1.082, 9.078, 13.185], [6.982, 8.707, 7.926], [5.445, 3.518, 6.754], [3.841, 7.755, 14.04], [4.502, 0.942, 11.726], [2.313, 3.588, 6.388], [0.058, 5.784, 8.163], [3.611, 7.045, 9.894], [2.494, 5.469, 12.862], [0.138, 5.9, 6.549], [1.889, 1.726, 8.62], [4.59, 7.869, 12.644], [4.656, 7.613, 8.73], [2.107, 7.097, 9.259], [0.268, 8.064, 14.222], [8.05, 3.855, 9.908], [2.177, 0.62, 5.944], [10.296, 10.442, 9.226], [7.078, 4.367, 12.279], [1.846, 0.848, 12.061], [8.899, 2.328, 11.79], [8.821, 9.131, 5.867], [3.919, 3.954, 6.296], [5.776, 3.847, 8.344], [0.394, 7.495, 6.199], [2.238, 0.575, 7.552], [6.264, 9.827, 5.684], [5.663, 10.334, 11.588], [7.304, 8.705, 6.312], [3.092, 1.641, 11.389], [0.819, 6.131, 9.566], [9.871, 7.155, 13.243], [8.839, 0.239, 9.93], [6.217, 5.699, 10.207], [3.727, 7.969, 11.25], [2.647, 4.753, 11.424], [7.601, 5.665, 6.394], [6.919, 4.729, 9.148], [8.581, 0.789, 11.429], [5.5, 9.196, 12.712], [7.612, 5.646, 8.017], [3.747, 5.521, 10.47], [9.173, 5.46, 5.948], [9.676, 0.065, 12.46], [2.057, 3.175, 7.936], [10.387, 9.056, 6.355], [0.646, 9.731, 10.45], [5.102, 0.3, 6.34], [6.634, 5.857, 11.755], [5.566, 8.991, 8.69], [1.33, 4.835, 10.428], [0.772, 10.153, 12.027], [8.414, 3.814, 11.498], [7.103, 7.134, 5.857], [5.479, 6.5, 12.627], [1.957, 2.213, 5.522], [9.468, 6.462, 11.869], [1.336, 4.87, 6.038], [5.773, 9.598, 10.156], [7.906, 6.854, 11.71], [3.062, 3.212, 11.743], [10.289, 6.927, 10.554], [2.934, 1.53, 9.795], [7.079, 0.538, 11.859], [4.885, 3.415, 16.741], [4.886, 7.102, 18.843], [4.828, 9.735, 18.68], [1.387, 7.281, 20.984], [5.114, 1.133, 14.973], [6.786, 4.243, 16.796], [8.387, 5.915, 22.459], [10.137, 4.616, 22.088], [4.89, 2.032, 20.987], [4.89, 5.912, 22.456], [8.359, 3.039, 17.306], [1.47, 9.885, 18.041], [2.956, 6.151, 14.718], [9.443, 0.534, 14.8], [6.635, 9.864, 22.086], [6.64, 4.619, 22.086], [1.647, 3.07, 15.768], [8.303, 8.195, 17.149], [6.636, 8.392, 20.694], [8.431, 4.56, 18.63], [1.386, 2.03, 20.988], [10.145, 3.946, 16.862], [1.386, 8.721, 22.509], [8.385, 0.663, 22.463], [4.918, 8.473, 17.11], [10.388, 0.423, 18.414], [10.135, 9.866, 22.087], [3.138, 3.142, 20.702], [10.138, 3.142, 20.7], [8.384, 8.722, 22.506], [4.891, 3.472, 22.513], [4.689, 4.618, 18.292], [5.03, 1.777, 18.878], [6.577, 7.078, 16.884], [4.036, 4.582, 15.462], [4.884, 0.663, 22.458], [10.137, 8.392, 20.696], [3.137, 8.393, 20.696], [3.798, 10.061, 16.361], [8.387, 7.28, 20.981], [3.106, 6.008, 18.346], [3.639, 1.82, 16.814], [4.886, 7.28, 20.982], [3.138, 4.616, 22.089], [1.337, 6.87, 18.894], [1.388, 5.911, 22.457], [1.405, 1.791, 18.87], [6.619, 5.679, 18.358], [8.289, 7.062, 18.859], [9.742, 9.05, 15.136], [10.177, 5.732, 18.272], [9.69, 6.828, 16.774], [8.388, 3.473, 22.513], [8.246, 1.807, 18.854], [10.134, 5.863, 20.501], [9.599, 1.262, 16.653], [8.387, 2.029, 20.988], [3.488, 7.03, 16.67], [1.387, 3.47, 22.516], [3.13, 0.614, 20.502], [8.692, 9.729, 18.359], [3.137, 5.865, 20.502], [10.133, 0.614, 20.503], [3.14, 0.532, 18.338], [4.887, 8.72, 22.51], [6.634, 0.614, 20.502], [6.549, 0.432, 18.418], [6.653, 9.578, 16.803], [1.384, 0.662, 22.461], [6.639, 5.864, 20.499], [6.64, 3.143, 20.699], [3.136, 9.867, 22.087], [3.808, 0.86, 15.674], [6.4, 1.211, 15.388], [0.452, 1.647, 14.308], [6.608, 1.764, 16.701], [1.013, 3.829, 16.671], [1.24, 7.102, 15.022], [1.658, 4.741, 17.49], [2.688, 1.111, 14.796], [1.624, 1.928, 14.956], [7.535, 1.053, 14.648]]}, "structure_after_r2SCAN": {"cell_angstrom": [10.5, 10.5, 28.0], "elements": "O O O O O O O O O O Si O O Si O Si O Si Si Si O O Si O Si Si O O O O O O O O O Si Si Si Si O O O O Si Si Si Si O O O O O O Si O Si Si Si O Si Si O O O Si O O O O O O O Hf O O Hf O O O Hf Hf O Hf O Hf Hf Hf Hf O Hf O O Hf O O O Hf Hf Hf O O O O O O O O O O O O Hf Hf O Hf Hf O O O Hf O O Hf O O O O O Hf O O O O O O Hf O O Hf O O O O Hf B B O O B O O O B O", "tags": "0000001010011001100101110011100000010111111100110101001010111010101111111112112222111122112121221122222111122212112212111111212121221221221122221111111111", "positions_angstrom": [[5.554, 1.892, 6.46], [6.562, 4.452, 5.952], [10.26, 9.547, 7.898], [0.335, 1.472, 9.016], [4.855, 10.169, 7.825], [3.696, 0.195, 5.484], [9.588, 4.852, 11.975], [0.95, 10.071, 5.571], [1.082, 9.113, 13.158], [6.982, 8.707, 7.926], [5.445, 3.518, 6.754], [3.845, 7.786, 13.999], [4.47, 0.904, 11.725], [2.313, 3.588, 6.388], [0.058, 5.784, 8.163], [3.608, 7.045, 9.884], [2.502, 5.488, 12.829], [0.138, 5.9, 6.549], [1.889, 1.726, 8.62], [4.618, 7.872, 12.618], [4.656, 7.613, 8.73], [2.101, 7.105, 9.258], [0.266, 8.114, 14.202], [8.06, 3.867, 9.907], [2.177, 0.62, 5.944], [10.296, 10.442, 9.226], [7.098, 4.364, 12.283], [1.806, 0.874, 11.999], [8.928, 2.337, 11.766], [8.821, 9.131, 5.867], [3.919, 3.954, 6.296], [5.776, 3.847, 8.344], [0.394, 7.495, 6.199], [2.238, 0.575, 7.552], [6.264, 9.827, 5.684], [5.665, 10.34, 11.573], [7.304, 8.705, 6.312], [3.086, 1.644, 11.375], [0.82, 6.132, 9.564], [9.849, 7.21, 13.232], [8.828, 0.246, 9.896], [6.213, 5.687, 10.212], [3.745, 7.972, 11.234], [2.65, 4.752, 11.403], [7.601, 5.665, 6.394], [6.919, 4.729, 9.148], [8.567, 0.812, 11.386], [5.564, 9.179, 12.683], [7.612, 5.646, 8.017], [3.744, 5.517, 10.444], [9.173, 5.46, 5.948], [9.651, 0.06, 12.409], [2.057, 3.175, 7.936], [10.387, 9.056, 6.355], [0.637, 9.708, 10.43], [5.102, 0.3, 6.34], [6.64, 5.846, 11.756], [5.566, 8.991, 8.69], [1.331, 4.828, 10.412], [0.756, 10.168, 11.992], [8.436, 3.828, 11.496], [7.103, 7.134, 5.857], [5.482, 6.487, 12.624], [1.957, 2.213, 5.522], [9.467, 6.478, 11.872], [1.336, 4.87, 6.038], [5.787, 9.602, 10.146], [7.903, 6.851, 11.699], [3.066, 3.214, 11.734], [10.293, 6.926, 10.556], [2.951, 1.541, 9.778], [7.056, 0.607, 11.8], [4.916, 3.468, 16.772], [4.896, 7.286, 18.676], [4.833, 9.929, 18.494], [1.402, 7.458, 20.811], [5.107, 1.209, 14.832], [6.778, 4.373, 16.692], [8.402, 6.092, 22.286], [10.152, 4.793, 21.915], [4.904, 2.209, 20.814], [4.904, 6.09, 22.283], [8.384, 3.214, 17.149], [1.434, 10.026, 17.886], [2.962, 6.174, 14.684], [9.431, 0.632, 14.683], [6.65, 10.042, 21.913], [6.655, 4.796, 21.914], [1.624, 3.231, 15.542], [8.3, 8.341, 16.969], [6.651, 8.569, 20.521], [8.458, 4.727, 18.472], [1.401, 2.207, 20.815], [10.165, 4.103, 16.702], [1.401, 8.898, 22.336], [8.4, 0.84, 22.29], [4.915, 8.622, 16.933], [10.368, 0.595, 18.258], [10.15, 10.044, 21.914], [3.153, 3.319, 20.529], [10.152, 3.319, 20.527], [8.399, 8.899, 22.333], [4.906, 3.649, 22.34], [4.728, 4.777, 18.246], [5.076, 2.007, 18.674], [6.588, 7.222, 16.707], [4.047, 4.656, 15.497], [4.899, 0.84, 22.285], [10.152, 8.569, 20.524], [3.152, 8.57, 20.523], [3.749, 10.151, 16.174], [8.402, 7.457, 20.808], [3.13, 6.132, 18.196], [3.6, 1.913, 16.655], [4.901, 7.458, 20.809], [3.153, 4.793, 21.916], [1.358, 7.014, 18.719], [1.403, 6.088, 22.284], [1.408, 1.947, 18.691], [6.632, 5.841, 18.198], [8.31, 7.24, 18.688], [9.749, 9.151, 15.086], [10.196, 5.894, 18.097], [9.652, 6.932, 16.586], [8.403, 3.65, 22.34], [8.281, 1.977, 18.687], [10.149, 6.04, 20.328], [9.604, 1.422, 16.497], [8.402, 2.207, 20.815], [3.504, 7.161, 16.543], [1.402, 3.647, 22.343], [3.145, 0.791, 20.329], [8.665, 9.902, 18.183], [3.152, 6.042, 20.329], [10.148, 0.791, 20.33], [3.098, 0.645, 18.167], [4.902, 8.898, 22.337], [6.649, 0.792, 20.329], [6.577, 0.575, 18.246], [6.651, 9.727, 16.629], [1.399, 0.839, 22.288], [6.654, 6.041, 20.326], [6.655, 3.32, 20.526], [3.151, 10.045, 21.914], [3.782, 0.963, 15.507], [6.39, 1.31, 15.238], [0.423, 1.744, 14.15], [6.62, 1.894, 16.535], [1.025, 3.979, 16.48], [1.251, 7.148, 14.978], [1.699, 4.887, 17.282], [2.67, 1.237, 14.623], [1.604, 2.06, 14.77], [7.532, 1.134, 14.502]]}, "run_times": ["melt and quench of 2 cells with the learned potential PET-MAD, 64 runs (154 atoms): 2,157 to 5,452 s each on 4 vCPUs (AMD EPYC, Intel Xeon).", "r²SCAN relaxation, 128 runs (154 atoms): 102 to 802 s each on 16 vCPUs (AMD EPYC, Intel Xeon).", "HSE06 single point, 4 runs (154 atoms): 323 to 417 s each on 16 vCPUs (AMD EPYC)."]}